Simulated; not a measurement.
{"formula": "Sc3PdPt2", "space_group": "P-3m1", "property": "relaxed structure and formation energy", "method": {"name": "r²SCAN", "program": "our DFT code", "known_error": "On alloys and other crystals with few anions or none in our tests, it missed measured formation enthalpies by 0.05 eV per atom and volumes by 1.5% on average. Its competing phases and elements may have used any of our builds. Put on one zero, their energies agreed within 0.13 meV per atom in nine of ten, but about one magnetic run in fifty ended in another state."}, "notes": ["A learned potential took the relaxation's first steps, and DFT finished it. No distortion of lower symmetry was looked for, except any that an order of spins or orbitals brings, so the crystal may be unstable against one.", "The values with spin–orbit coupling rest on a further run, with no atom moved. All the others leave it out. In our tests on six compounds, our DFT code and VASP differed by 0.01 eV per atom on average in the coupling's effect on the formation energy.", "The hull is built from a list of measured and predicted phases of these elements, in the same method. Most of those were relaxed by a learned potential and then loosely by DFT, which in a few left the potential's cell as it was.", "In our tests the cohesive energies of 22 transition metals missed by 0.4 eV per atom on average, and a compound carries its elements' errors in proportion.", "The states at the Fermi level are averaged over about 0.1 eV.", "A label such as Sc1 counts that element's sites, in the structure's order.", "The formation energy is relative to hcp Sc (ferromagnetic in r²SCAN, unlike the real metal; the moments lower that metal by about 40 meV per Sc atom), fcc Pd (ferromagnetic in r²SCAN, unlike the real metal; the moments lower that metal by about 10 meV per Pd atom) and fcc Pt.", "Our list of phases has no other structure of this formula, so none was compared."], "values": {"formation_energy_eV_per_atom": -1.197, "energy_above_hull_meV_per_atom": 0, "cohesive_energy_eV_per_atom": 5.79, "band_gap_eV": 0.0, "states_at_fermi_level_per_eV_per_atom": 0.56, "unenhanced_sommerfeld_coefficient_mJ_per_K2_per_mol_of_atoms": 1.32, "density_g_per_cm3": 9.85, "volume_Å3_per_atom": 17.73, "magnetic_order": "none", "formation_energy_with_spin_orbit_eV_per_atom": -1.182, "band_gap_with_spin_orbit_eV": 0.0, "states_at_fermi_level_with_spin_orbit_per_eV_per_atom": 0.55, "dimensions_of_bonding": 3, "is_polar": false, "nearest_neighbours_Å": {"Sc–Pt": 2.81, "Sc–Pd": 2.85}, "neighbours": {"Sc1": "2 Pd at 2.85 Å, 6 Pt at 2.86 Å and 6 Sc at 3.28 Å", "Sc2": "5 Pt (1 at 2.81, 3 at 2.82 and 1 at 2.89 Å), 3 Pd at 2.85 Å and 6 Sc (3 at 3.28 and 3 at 3.31 Å)", "Pd": "8 Sc at 2.85 Å and 6 Pt at 3.25 Å", "Pt": "8 Sc at 2.81 to 2.89 Å, 3 Pd at 3.25 Å and 3 Pt at 3.35 Å"}, "lowest_mixture_of_other_formulas": [{"formula": "Sc2PdPt", "space_group": "Fm-3m", "share_of_atoms": 0.667, "formation_energy_eV_per_atom": -1.134, "structure_is_from": "the Materials Project"}, {"formula": "ScPt", "space_group": "Cmcm", "share_of_atoms": 0.333, "formation_energy_eV_per_atom": -1.32, "structure_is_from": "OQMD"}], "energy_above_that_mixture_meV_per_atom": -1}, "structure": {"cell": {"a": 4.645, "c": 5.694}, "sites": [["Sc", "1a", 0, 0, 0], ["Sc", "2d", "1/3", "2/3", 0.3303], ["Pd", "1b", 0, 0, 0.5], ["Pt", "2d", "1/3", "2/3", 0.8237]], "relaxed_in": "r²SCAN", "before_relaxation": {"source": "a calculated one from the Alexandria database", "space_group": "P-3m1", "cell": {"a": 4.664, "c": 5.728}, "sites": [["Sc", "1a", 0, 0, 0], ["Sc", "2d", "1/3", "2/3", 0.3303], ["Pd", "1b", 0, 0, 0.5], ["Pt", "2d", "1/3", "2/3", 0.8238]]}}, "notes_on_the_results": {"notes": ["The ScPt in the mixture lies 15 meV per atom below a measured form, which is in space group Pm-3m (COD 1523662).", "The relaxed crystal is itself among the listed phases, one from Alexandria.", "No lower state came from starting with parallel or opposed spins."]}, "run_times": {"relaxation_and_ground_state": ["The learned potential PET-MAD, first guess at the structure, which DFT may not use (6 atoms): 13 s on 4 vCPUs (AMD EPYC).", "Our DFT code, r²SCAN single point, 10 runs: from 7 s (6 atoms, 288 k-points, light settings) to 16 s (12 atoms, 144 k-points, spin-polarised, light settings) on 4 vCPUs (AMD EPYC), summing to 1.8 min.", "Our DFT code, r²SCAN single point (12 atoms, 144 k-points, spin-polarised, light settings): 11 s on 16 vCPUs (AMD EPYC).", "Our DFT code, r²SCAN relaxation (6 atoms, 448 k-points, 5 steps): 15 s on 4 vCPUs (AMD EPYC).", "Our DFT code, r²SCAN single point with band energies (6 atoms, 525 k-points, bands at 231 k-points): 21 s on 4 vCPUs (AMD EPYC).", "Our DFT code, r²SCAN single point with density of states (6 atoms, 240 k-points, 1,920-point k-mesh for the density of states): 14 s on 4 vCPUs (AMD EPYC).", "Our DFT code, r²SCAN+SOC single point with density of states (6 atoms, 240 k-points, 1,920-point k-mesh for the density of states): 19 s on 16 vCPUs (AMD EPYC).", "Together these used 19 vCPU-minutes."]}}